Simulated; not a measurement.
{"formula": "Ca5GaGe2", "space_group": "I4/mcm", "property": "magnetic ground state among collinear orders", "method": {"name": "r²SCAN", "program": "dft", "known_error": "On metals with no moment on V to Ni or in an f shell in our tests, it told rightly whether a magnet has a net moment or is an antiferromagnet in 4 of 7, gave moments to 7 of 18 that have no magnetic order, and made weak magnets' moments several times too large. Its competing phases and elements may have used any of our builds. Put on one zero, their energies agreed within 0.13 meV per atom in nine of ten, but about one magnetic run in fifty ended in another state."}, "notes": ["The moments are spins alone, and a site's is that within a sphere whose radius is about 0.4 of its atom's shortest bond."], "caution": "Some of these results are doubtful; see the notes after them.", "structure": {"cell": {"a": 7.749, "c": 14.995}, "sites": [["Ca", "4c", 0, 0, 0], ["Ca", "16l", 0.1767, 0.6767, 0.1395], ["Ga", "4a", 0, 0, 0.25], ["Ge", "8h", 0.3838, 0.8838, 0]], "relaxed_in": "r²SCAN", "starting_structure": "a calculated one from the Alexandria database"}, "values": {"magnetic_order": "antiferromagnetic", "kind_of_order_is_decided_in_this_method": true, "net_moment_μB_per_formula_unit": 0.0, "site_moments_μB": {"Ga": [0.3, -0.3]}, "list_of_orders": [{"order": "the ground state's order (spins opposed in all of the Ga–Ga pairs at 7.50 Å)", "energy_meV_per_magnetic_atom": -17.7}, {"order": "parallel spins", "energy_meV_per_magnetic_atom": 0}, {"order": "no moments", "energy_meV_per_magnetic_atom": 29}]}, "ground_state": {"method": "r²SCAN", "program": "dft", "energy_above_hull_meV_per_atom": 57}, "notes_on_the_results": {"notes": ["By their coarse meshes of k-points, the list's energies can be several meV off.", "Spins are parallel out to 5.48 Å, and opposed in all of the Ga–Ga pairs at 7.50 Å and in none at 7.75 Å. The spins form alternating (001) layers, 7.5 Å apart. DFT often gives a metal weak moments that the real one lacks, so this one's may not be real.", "This is the lowest state found from eight collinear starts. The list's distances and energies, per Ga, are from rougher runs with fewer k-points, on the structure relaxed from parallel spins. With the full k-points, and relaxed only where that promised a gain, this state lies 18.2 meV per Ga below parallel spins. Relaxing this order promised next to no gain, so its structure is the one to which the parallel start relaxed."]}}